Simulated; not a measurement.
{"formula": "Ni3Pt4", "space_group": "R3", "property": "band gap", "method": {"name": "HSE06, without phonons or spin–orbit coupling", "program": "dft", "known_error": "In our tests HSE06 closed several narrow gaps, of up to 0.3 eV, and an optical one of 0.75 eV. A zero can also be false where the real crystal has a lower symmetry."}, "notes": ["The remaining notes are on the crystal's structure and ground state.", "r²SCAN can give a metal moments that are too large, or that the real one lacks, and can choose the wrong order."], "structure": {"cell": {"a": 7.074, "c": 6.581}, "sites": [["Ni", "9b", 0.0479, 0.2365, 0], ["Pt", "3a", 0, 0, 0.3213], ["Pt", "9b", 0.138, 0.7096, 0.3382]], "relaxed_in": "r²SCAN", "starting_structure": "a calculated one from the Alexandria database"}, "values": {"band_gap_eV": 0.0}, "ground_state": {"method": "r²SCAN", "program": "dft", "energy_above_hull_meV_per_atom": 47, "band_gap_eV": 0.0, "band_gap_with_spin_orbit_eV": 0.0, "magnetic_order": "ferromagnetic"}, "notes_on_the_results": {"notes": ["Neither spin has a gap at the Fermi level in HSE06."]}, "run_times": {"this_property": ["HSE06 single point with band energies (7 atoms, 168 k-points, bands at 16 k-points, spin-polarised): 15 min on 16 vCPUs (AMD EPYC).", "HSE06 single point, with its SCF unconverged, 2 runs (7 atoms, 168 k-points, spin-polarised): 2.1 to 2.9 min each on 16 vCPUs (AMD EPYC).", "Together these used 5.3 vCPU-hours."]}}